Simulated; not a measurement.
{"material": "amorphous SiO₂/largely crystalline HfO₂ with an oxide layer of 50% Ag and 50% Ba", "family": "dipole layers between amorphous silica and largely crystalline hafnia", "design": {"dopant": "Ag", "codopant": "Ba", "share": 50}, "added_cations_1e14_per_cm2": {"Ag": 3.63, "Ba": 3.63}, "method": "Learned potentials made this structure. NEP89 quenched the two films, and PET-MAD relaxed them, and then, with every mass set to 25 u, melted the middle of the stack at 5000 K, held it at 3200 K for 4.5 ps, cooled it to 1400 K in 9 ps and then to 100 K, and relaxed it. r²SCAN at 500 eV (PAW, Γ point, dipole correction) then relaxed it for up to 12 steps, towards 0.12 eV/Å. Atoms tagged 0 stayed where the potentials put them, and those tagged 2 moved as one body. The undoped stacks' and crystalline oxides' values were calculated beforehand in the DFT code, with the same PAW files. A threshold shift is the vacuum step of a blank, which is the same stack with a layer of HfO₂, less this stack's.", "check_against_measurements": "This method missed its check: for six elements, differences between mean shifts were 0.32 V off, where 0.25 was allowed and predicting no change gives 0.44. That supports a large change's direction, and not its size. The other quantities are unchecked. No measured shift was compared for Ag. No measured shift was compared for Ba.", "limits": "There is no silicon channel, gate metal or fixed charge, and the layer was put at the interface by hand. The potentials have no explicit long-range electrostatics. PET-MAD's energies favour large dipoles more than r²SCAN's do, so it probably exaggerates differences between layers. The slab's free faces can set its gap. The melt's height is fixed by an assumed volume for each oxide, which the added thickness mostly repeats.", "note": "This is one small glass. Its step scatters from glass to glass by 0.6 to 1.2 V, depending on the layer, so only the mean of many is a prediction. A state's shares are as the DFT code divides it among the atoms, and another division would give other shares.", "zero_of_the_shifts": "The blank only adds HfO₂ to HfO₂, which should shift nothing, yet its vacuum step lies 0.26 ± 0.05 V from that of the stack with no layer, for an unknown cause. So the zero of these shifts is unsure by about that much, and those from the blank were mostly more negative than the measured ones.", "threshold_shift_of_all_cells_V": {"mean": -1.157, "standard_error": 0.089, "cells": 121, "mean_from_the_stack_with_no_layer": -0.899}, "r2SCAN": {"vacuum_step_hafnia_less_silica_eV": -1.475, "slab_gap_eV": 2.298, "highest_filled_state_shares": {"O": 0.37, "Si": 0.03, "Hf": 0.0, "Ba": 0.0, "Ag": 0.61}, "lowest_empty_state_shares": {"O": 0.39, "Si": 0.0, "Hf": 0.61, "Ba": 0.0, "Ag": 0.0}, "threshold_shift_V": -0.379, "largest_force_left_eV_per_angstrom": 0.116, "dopants": {"Ag": {"effective_coordination_number": 3.0, "oxygen_bond_angstrom": 2.244, "share_of_its_oxygens_on_Si": 0.57, "share_of_its_oxygens_on_Hf": 0.43}, "Ba": {"effective_coordination_number": 5.27, "oxygen_bond_angstrom": 2.71, "share_of_its_oxygens_on_Si": 0.58, "share_of_its_oxygens_on_Hf": 0.47}}, "Si_O_Si_bridges": 43, "oxygens_on_one_Si": 9, "O_O_bonds": 0}, "structure_from_the_learned_potentials": {"cell_angstrom": [10.5, 10.5, 29.0], "elements": "O O O O O O O O O O Si O O Si O Si O Si Si Si O O Si O Si Si O O O O O O O O O Si Si Si Si O O O O Si Si Si Si O O O O O O Si O Si Si Si O Si Si O O O Si O O O O O O O Hf O O Hf O O O Hf Hf O Hf O Hf Hf Hf Hf O Hf O O Hf O O O Hf Hf Hf O O O O O O O O O O O O Hf Hf O Hf Hf O O O Hf O O Hf O O O O O Hf O O O O O O Hf O O Hf O O O O Hf Ba O Ba Ba Ag O O Ag O O Ag O Ag Ba", "tags": "00000010100110011001011100111000000101111111001101010010101110101011111111121122221111221121212211222221111222121122121111112121212212212211222211111111111111", "positions_angstrom": [[5.554, 1.892, 6.207], [6.562, 4.452, 5.699], [10.26, 9.547, 7.645], [0.335, 1.472, 8.763], [4.855, 10.169, 7.572], [3.696, 0.195, 5.231], [9.51, 4.53, 14.627], [0.95, 10.071, 5.318], [2.856, 7.603, 13.335], [6.982, 8.707, 7.673], [5.445, 3.518, 6.501], [4.894, 5.995, 13.429], [4.443, 0.584, 11.778], [2.313, 3.588, 6.135], [0.058, 5.784, 7.91], [4.242, 6.424, 9.481], [0.325, 3.637, 12.53], [0.138, 5.9, 6.296], [1.889, 1.726, 8.367], [3.592, 6.354, 12.56], [4.656, 7.613, 8.477], [2.824, 5.844, 8.867], [1.444, 8.021, 14.011], [7.993, 4.243, 9.942], [2.177, 0.62, 5.691], [10.296, 10.442, 8.973], [6.049, 3.213, 11.42], [3.589, 1.472, 14.115], [8.634, 2.168, 11.246], [8.821, 9.131, 5.614], [3.919, 3.954, 6.043], [5.776, 3.847, 8.091], [0.394, 7.495, 5.946], [2.238, 0.575, 7.299], [6.264, 9.827, 5.431], [5.626, 9.986, 11.554], [7.304, 8.705, 6.059], [3.176, 1.246, 12.593], [1.199, 5.64, 9.199], [9.92, 6.092, 12.419], [8.821, 0.09, 9.655], [5.718, 5.643, 9.669], [3.995, 6.856, 11.033], [1.694, 3.922, 11.682], [7.601, 5.665, 6.141], [6.919, 4.729, 8.895], [8.532, 0.57, 11.174], [5.588, 8.825, 12.625], [7.612, 5.646, 7.764], [2.475, 5.197, 12.327], [9.173, 5.46, 5.695], [1.905, 0.201, 12.431], [2.057, 3.175, 7.682], [10.387, 9.056, 6.102], [0.739, 9.764, 10.152], [5.102, 0.3, 6.087], [10.229, 7.289, 11.373], [5.566, 8.991, 8.437], [1.197, 4.295, 10.154], [0.683, 9.966, 11.745], [7.59, 3.379, 11.311], [7.103, 7.134, 5.604], [8.931, 8.029, 10.948], [1.957, 2.213, 5.269], [9.659, 4.621, 13.055], [1.336, 4.87, 5.785], [5.711, 9.429, 9.996], [0.761, 6.836, 10.216], [2.649, 2.662, 11.951], [8.121, 4.309, 12.559], [2.85, 1.55, 9.589], [7.092, 0.207, 11.762], [4.952, 3.02, 18.267], [6.835, 9.134, 18.686], [8.306, 6.573, 19.952], [1.31, 7.214, 22.237], [9.441, 9.158, 18.875], [4.506, 4.722, 19.235], [8.309, 5.848, 23.712], [10.06, 4.549, 23.341], [4.812, 1.964, 22.24], [4.812, 5.845, 23.709], [10.229, 5.869, 19.569], [8.287, 1.34, 19.934], [1.082, 3.091, 18.305], [8.327, 8.135, 17.514], [6.558, 9.797, 23.339], [6.562, 4.552, 23.34], [10.377, 6.794, 17.825], [6.391, 0.293, 19.644], [6.558, 8.325, 21.947], [1.236, 1.833, 20.149], [1.309, 1.963, 22.241], [1.284, 7.072, 20.192], [1.308, 8.654, 23.762], [8.307, 0.596, 23.716], [4.945, 8.3, 18.057], [10.234, 0.23, 19.58], [10.057, 9.799, 23.34], [3.06, 3.074, 21.955], [10.06, 3.075, 21.953], [8.306, 8.654, 23.759], [4.813, 3.405, 23.766], [1.287, 9.294, 14.925], [4.486, 9.876, 19.304], [3.217, 7.236, 17.997], [4.964, 3.269, 16.372], [4.806, 0.595, 23.711], [10.06, 8.324, 21.95], [3.059, 8.326, 21.949], [4.852, 1.78, 20.131], [8.309, 7.213, 22.234], [3.025, 6.111, 19.595], [1.075, 4.028, 16.545], [4.808, 7.213, 22.235], [3.061, 4.549, 23.342], [1.561, 9.986, 19.056], [1.31, 5.844, 23.71], [4.909, 9.208, 16.37], [6.431, 5.774, 19.53], [9.677, 4.059, 18.663], [2.992, 2.159, 18.208], [10.341, 5.702, 16.064], [4.876, 7.092, 20.118], [8.31, 3.406, 23.766], [8.518, 6.516, 16.158], [10.057, 5.796, 21.754], [6.391, 1.472, 18.043], [8.31, 1.962, 22.241], [8.356, 9.496, 16.188], [1.309, 3.402, 23.769], [3.052, 0.547, 21.755], [6.381, 6.803, 17.816], [3.06, 5.798, 21.755], [10.055, 0.546, 21.756], [2.986, 0.69, 19.65], [4.809, 8.653, 23.763], [6.557, 0.547, 21.755], [8.274, 2.585, 18.097], [6.88, 4.0, 18.655], [1.306, 0.594, 23.714], [6.561, 5.797, 21.752], [6.562, 3.076, 21.952], [3.058, 9.8, 23.34], [10.001, 0.679, 15.326], [0.835, 6.729, 14.737], [6.874, 6.86, 11.768], [5.877, 0.789, 15.394], [4.595, 2.534, 10.047], [8.109, 2.51, 16.199], [9.757, 0.112, 12.194], [2.654, 2.999, 15.354], [0.629, 8.389, 12.428], [10.182, 1.528, 17.965], [1.536, 8.674, 17.154], [1.565, 4.687, 19.384], [4.931, 7.891, 14.742], [6.718, 4.832, 15.334]]}, "structure_after_r2SCAN": {"cell_angstrom": [10.5, 10.5, 29.0], "elements": "O O O O O O O O O O Si O O Si O Si O Si Si Si O O Si O Si Si O O O O O O O O O Si Si Si Si O O O O Si Si Si Si O O O O O O Si O Si Si Si O Si Si O O O Si O O O O O O O Hf O O Hf O O O Hf Hf O Hf O Hf Hf Hf Hf O Hf O O Hf O O O Hf Hf Hf O O O O O O O O O O O O Hf Hf O Hf Hf O O O Hf O O Hf O O O O O Hf O O O O O O Hf O O Hf O O O O Hf Ba O Ba Ba Ag O O Ag O O Ag O Ag Ba", "tags": "00000010100110011001011100111000000101111111001101010010101110101011111111121122221111221121212211222221111222121122121111112121212212212211222211111111111111", "positions_angstrom": [[5.554, 1.892, 6.207], [6.562, 4.452, 5.699], [10.26, 9.547, 7.645], [0.335, 1.472, 8.763], [4.855, 10.169, 7.572], [3.696, 0.195, 5.231], [9.55, 4.445, 14.558], [0.95, 10.071, 5.318], [2.838, 7.567, 13.272], [6.982, 8.707, 7.673], [5.445, 3.518, 6.501], [4.861, 5.934, 13.375], [4.438, 0.551, 11.733], [2.313, 3.588, 6.135], [0.058, 5.784, 7.91], [4.246, 6.411, 9.461], [0.291, 3.587, 12.426], [0.138, 5.9, 6.296], [1.889, 1.726, 8.367], [3.56, 6.307, 12.509], [4.656, 7.613, 8.477], [2.838, 5.827, 8.829], [1.425, 7.991, 13.927], [7.967, 4.2, 9.942], [2.177, 0.62, 5.691], [10.296, 10.442, 8.973], [6.027, 3.152, 11.484], [3.576, 1.407, 14.049], [8.609, 2.145, 11.274], [8.821, 9.131, 5.614], [3.919, 3.954, 6.043], [5.776, 3.847, 8.091], [0.394, 7.495, 5.946], [2.238, 0.575, 7.299], [6.264, 9.827, 5.431], [5.623, 9.966, 11.541], [7.304, 8.705, 6.059], [3.167, 1.21, 12.521], [1.218, 5.621, 9.168], [9.917, 6.059, 12.369], [8.816, 0.088, 9.648], [5.73, 5.644, 9.669], [3.979, 6.834, 11.005], [1.682, 3.883, 11.622], [7.601, 5.665, 6.141], [6.919, 4.729, 8.895], [8.522, 0.55, 11.167], [5.567, 8.824, 12.629], [7.612, 5.646, 7.764], [2.436, 5.162, 12.286], [9.173, 5.46, 5.695], [1.902, 0.161, 12.379], [2.057, 3.175, 7.682], [10.387, 9.056, 6.102], [0.739, 9.734, 10.12], [5.102, 0.3, 6.087], [10.227, 7.248, 11.317], [5.566, 8.991, 8.437], [1.206, 4.263, 10.096], [0.679, 9.931, 11.708], [7.555, 3.35, 11.314], [7.103, 7.134, 5.604], [8.933, 7.981, 10.876], [1.957, 2.213, 5.269], [9.657, 4.584, 12.988], [1.336, 4.87, 5.785], [5.735, 9.41, 9.993], [0.797, 6.807, 10.2], [2.633, 2.635, 11.93], [8.102, 4.309, 12.533], [2.824, 1.533, 9.6], [7.096, 0.168, 11.778], [4.938, 2.947, 18.076], [6.799, 9.062, 18.52], [8.277, 6.501, 19.776], [1.287, 7.135, 22.047], [9.386, 9.125, 18.736], [4.489, 4.649, 19.05], [8.286, 5.77, 23.523], [10.037, 4.47, 23.152], [4.789, 1.886, 22.05], [4.789, 5.767, 23.519], [10.208, 5.811, 19.39], [8.262, 1.306, 19.755], [1.073, 3.033, 18.126], [8.303, 8.06, 17.362], [6.535, 9.719, 23.149], [6.539, 4.474, 23.15], [10.336, 6.796, 17.684], [6.371, 0.232, 19.451], [6.535, 8.246, 21.757], [1.22, 1.786, 19.966], [1.286, 1.884, 22.051], [1.27, 7.004, 20.006], [1.285, 8.575, 23.572], [8.284, 0.517, 23.526], [4.917, 8.236, 17.888], [10.203, 0.182, 19.404], [10.034, 9.721, 23.15], [3.038, 2.996, 21.765], [10.037, 2.996, 21.764], [8.284, 8.576, 23.569], [4.79, 3.326, 23.576], [1.308, 9.28, 14.824], [4.463, 9.816, 19.124], [3.214, 7.127, 17.795], [4.942, 3.208, 16.199], [4.783, 0.517, 23.522], [10.037, 8.246, 21.76], [3.036, 8.248, 21.76], [4.832, 1.714, 19.947], [8.286, 7.134, 22.044], [3.005, 6.031, 19.408], [1.148, 4.027, 16.413], [4.786, 7.135, 22.045], [3.038, 4.47, 23.152], [1.529, 9.919, 18.926], [1.287, 5.766, 23.52], [4.869, 9.192, 16.234], [6.401, 5.7, 19.342], [9.658, 4.047, 18.382], [2.973, 2.092, 18.023], [10.33, 5.648, 15.966], [4.847, 7.024, 19.935], [8.287, 3.327, 23.576], [8.498, 6.445, 16.01], [10.034, 5.718, 21.564], [6.379, 1.403, 17.852], [8.287, 1.884, 22.052], [8.345, 9.408, 16.03], [1.286, 3.324, 23.579], [3.029, 0.468, 21.565], [6.36, 6.733, 17.644], [3.037, 5.719, 21.565], [10.032, 0.468, 21.566], [2.967, 0.628, 19.463], [4.786, 8.575, 23.573], [6.534, 0.469, 21.565], [8.256, 2.526, 17.898], [6.865, 3.941, 18.448], [1.284, 0.516, 23.524], [6.538, 5.719, 21.562], [6.539, 2.997, 21.762], [3.035, 9.722, 23.15], [9.968, 0.626, 15.143], [0.791, 6.713, 14.648], [6.883, 6.876, 11.786], [5.879, 0.722, 15.158], [4.608, 2.541, 9.989], [8.084, 2.423, 16.007], [9.756, 0.076, 12.167], [2.584, 2.913, 15.199], [0.609, 8.354, 12.375], [10.162, 1.482, 17.782], [1.547, 8.657, 17.015], [1.525, 4.615, 19.23], [4.914, 7.769, 14.702], [6.687, 4.759, 15.196]]}, "run_times": ["melt and quench of 2 cells with the learned potential PET-MAD, 64 runs (158 atoms): 1,926 to 5,491 s each on 4 vCPUs (AMD EPYC, Intel Xeon).", "r²SCAN relaxation, 122 runs (158 atoms): 113 to 1,238 s each on 16 vCPUs (AMD EPYC, Intel Xeon).", "HSE06 single point, 3 runs (158 atoms): 436 to 869 s each on 16 vCPUs (AMD EPYC, Intel Xeon)."]}